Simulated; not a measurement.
{"film": "amorphous Ga–Zn oxide (Ga:Zn = 5:1)", "defect": "an oxygen vacancy", "method": "Plane-wave PAW DFT in VASP 6.6.1, with the potentials In_d, Ga_d_GW, Zn, O and H, at 450 eV, in a periodic amorphous cell of about 72 metal atoms, made self-consistent at the one k-point (¼, ¼, ¼). Each run begins with a rough one in PBEsol, which in a charged cell gives a BRMIX warning, as it starts from neutral atoms. Every run is a single point at a structure that r²SCAN relaxed in our DFT code, in a cell that a learned potential had quenched. A defect's structure is a minimum from a search about one site. It needn't be the lowest there, nor its charge the stable one. The cell has one defect for about 100 O, and a uniform background cancels any charge. Its O are matched to the perfect film's by the least movement, which also names any vacant site, and a distance from the defect is from the nearest of that site and its H. r²SCAN and LAK are meta-GGAs, and HSE06 is a screened hybrid. A hyperfine coupling, as ESR or ENDOR sees it, is between the cell's one unpaired electron and a nucleus, with the atoms at rest, scalar relativity and no spin–orbit coupling. It has an isotropic (Fermi contact) part and a dipolar one, and its principal values include both. The core's polarisation is included for O, and left out for the metals. The nuclear g-factors are 5.586 for ¹H, −0.758 for ¹⁷O, 1.231 for ¹¹⁵In, 1.344 for ⁶⁹Ga and 0.350 for ⁶⁷Zn, from PySCF's table. An atom's spin is that within its own sphere, so the atoms' spins add up to less than one, and H's small sphere holds only about 37% of a neutral H atom's. The spread is the share of the atoms over which the spin lies, by the participation ratio of their spins' sizes. The pattern's standard deviation is that in field of all the ESR lines together, resolved splittings included, from the couplings of all the cell's In, Ga and H, taken as those isotopes, over all directions, at a g of 2 and in a much greater field. It isn't one line's width, and where one nucleus gives most of it, ESR may see separate lines. In, Ga and Zn count as bonded to O within 2.65, 2.35 and 2.5 Å, and to H within 2.45, 2.2 and 2.25, and H to O within 1.3.", "film's_making": "The film is modelled by 8 cubic, periodic and stoichiometric cells of 174 atoms, with no surface and no hydrogen of their own. A learned potential cooled each from a melt, at 10 K/ps from 1,900 to 700 K, at no pressure. r²SCAN relaxed the cells to zero pressure, though a cube keeps a shear stress of about 1 GPa, and aged them: it put a vacancy (neutral, and +2) or a proton at each O, or a hydride beside each metal atom, relaxed, undid that and relaxed again, and kept any form that was over 0.04 eV lower with no O–O or metal–metal bond. A wider search can still find lower ones. A sputtered or ALD film isn't made so, and its structure may differ.", "known_errors": "Such a form is almost never the stable one, and many sites have none. Of about 2,100, 99% lay over the mean of the two neighbouring charges in HSE06, and a neutral H atom by 1.7 to 3.2 eV. In eight small radicals in r²SCAN, each element's largest principal values were on average within 3% of those of PySCF with all electrons. In another, whose spin lies in a p orbital of O, r²SCAN's isotropic part there was 50% too large, and HSE06's 4%. At a Zn with spin in its d shell, the core's term that is left out can exceed the isotropic coupling. In six defects' cells in r²SCAN, four k-points moved the largest isotropic coupling by at most 3%, though in three the gap closed, so a larger cell, which wasn't tried, might not hold the electron so. LAK's and HSE06's values are at r²SCAN's structure, and would differ at their own. No second code has repeated a film.", "lab_check": "Against the largest principal values at ten nuclei, of interstitial Zn in ZnSe, H in CaF₂, muonium in MgO and the radicals ZnH, GaO and InO, HSE06's median miss was 5%, with eight within 30%, which passes our bars of 15% and three quarters. r²SCAN's was 5%, and LAK's 6%. But the only Ga and In among them, in GaO and InO, were 46 and 68% too small in HSE06, 30 and 44% in r²SCAN, and 10 and 12% in LAK. We found no measured coupling of a vacancy, or in a film.", "series": "Hyperfine couplings: oxygen vacancies in amorphous Ga–Zn oxide (Ga:Zn = 5:1)", "cell": {"name": "cell 7, site 171", "atoms_with_no_defect": "Ga60 Zn12 O102", "side_Å": 12.86, "film's_density_g/cm³": 5.2}, "charge": "+1", "metals_about_the_vacant_site_in_the_perfect_film": "Ga2Zn", "atoms_within_4_Å_of_the_defect_or_described_below,_by_their_numbers_in_this_cell,_xyz_in_Å": "the vacant site: 0.00 0.00 0.00; Ga 52: 0.13 -1.52 -0.96; Zn 65: -1.37 -0.47 1.44; O 83: 2.56 0.02 0.24; O 97: 1.10 0.98 -2.13; Ga 24: 2.08 1.61 -0.64; O 145: -1.73 -2.07 -0.60; O 148: -0.07 -1.30 -2.80; Ga 5: -0.45 0.68 -3.13; O 95: 1.00 -3.05 -0.44; O 112: -0.40 2.34 2.21; O 111: -2.91 0.65 1.39; O 158: -2.25 0.22 -2.44; O 142: -1.20 -2.21 2.19; O 96: -1.19 0.37 3.36; O 116: 1.75 3.14 0.26; Ga 34: -3.01 -1.23 -1.66; Zn 62: 2.93 -0.40 2.17; O 88: 2.06 -2.15 2.31; Ga 35: 0.41 1.30 3.57; Ga 44: -1.73 -3.32 0.83; Ga 7: -0.10 -2.75 -3.95; Zn 60: 0.34 -4.87 -1.11", "electrons": "one more than O²⁻, OH⁻, H⁻ and H₂ need", "spin's_spread": {"r²SCAN": 0.03, "LAK": 0.031, "HSE06": 0.026}, "atom_with_the_most_spin_in_its_sphere": {"r²SCAN": "Ga 52", "LAK": "Ga 52", "HSE06": "Ga 52"}, "nuclei,_which_are_any_H_and_the_atoms_with_the_most_spin_or_contact_density": [{"nucleus": "⁶⁹Ga of atom 52", "neighbours": "O at 1.84, 1.86 and 1.97 Å; nearest metal Zn at 3.02 Å", "from_the_defect_Å": 1.81, "in_the_perfect_film": "O at 1.82, 1.85, 1.86 and 1.92 Å; nearest metal Ga at 3.11 Å", "moved_from_there_Å": 0.05, "spin_in_s,_p_and_d": {"r²SCAN": "0.133 0.108 0.002", "LAK": "0.133 0.104 0.001", "HSE06": "0.137 0.110 0.005"}, "isotropic_coupling_MHz": {"r²SCAN": 2603, "LAK": 2644, "HSE06": 2649}, "principal_values_MHz": {"r²SCAN": [2535, 2538, 2737], "LAK": [2573, 2576, 2785], "HSE06": [2578, 2581, 2789]}}, {"nucleus": "¹⁷O of atom 145", "neighbours_(and_how_many_O_each_metal_has)": "Ga at 1.86 Å (4 O), Ga at 1.90 Å (4 O), Ga at 1.97 Å (3 O)", "from_the_defect_Å": 2.76, "in_the_perfect_film": "Ga at 1.86 Å (4 O), Ga at 1.90 Å (4 O), Ga at 1.92 Å (4 O)", "moved_from_there_Å": 0.15, "spin_in_s,_p_and_d": {"r²SCAN": "0.009 0.068 0.000", "LAK": "0.009 0.069 0.000", "HSE06": "0.010 0.067 0.000"}, "isotropic_coupling_MHz": {"r²SCAN": -81, "LAK": -82, "HSE06": -83}, "principal_values_MHz": {"r²SCAN": [-67, -67, -109], "LAK": [-68, -69, -108], "HSE06": [-69, -69, -111]}}, {"nucleus": "⁶⁷Zn of atom 65", "neighbours": "O at 1.90, 1.90 and 2.11 Å; nearest metal Ga at 2.89 Å", "from_the_defect_Å": 2.04, "in_the_perfect_film": "O at 1.93, 1.96, 1.99 and 2.09 Å; nearest metal Ga at 2.84 Å", "moved_from_there_Å": 0.31, "spin_in_s,_p_and_d": {"r²SCAN": "0.023 0.028 0.007", "LAK": "0.021 0.027 0.009", "HSE06": "0.023 0.028 0.006"}, "isotropic_coupling_MHz": {"r²SCAN": 103, "LAK": 91, "HSE06": 99}, "principal_values_MHz": {"r²SCAN": [96, 99, 114], "LAK": [84, 87, 103], "HSE06": [92, 94, 109]}}, {"nucleus": "¹⁷O of atom 95", "neighbours_(and_how_many_O_each_metal_has)": "Ga at 1.84 Å (3 O), Ga at 1.85 Å (4 O), Zn at 2.05 Å (5 O)", "from_the_defect_Å": 3.24, "in_the_perfect_film": "Ga at 1.82 Å (4 O), Ga at 1.86 Å (4 O), Zn at 2.04 Å (5 O)", "moved_from_there_Å": 0.06, "spin_in_s,_p_and_d": {"r²SCAN": "0.004 0.043 0.000", "LAK": "0.004 0.045 0.000", "HSE06": "0.005 0.042 0.000"}, "isotropic_coupling_MHz": {"r²SCAN": -39.5, "LAK": -39.8, "HSE06": -39.7}, "principal_values_MHz": {"r²SCAN": [-30.2, -30.7, -57.6], "LAK": [-30.9, -31.1, -57.5], "HSE06": [-30.2, -31.0, -57.8]}}, {"nucleus": "⁶⁹Ga of atom 7", "neighbours": "O at 1.82, 1.83, 1.84 and 1.87 Å; nearest metal Ga at 3.08 Å", "from_the_defect_Å": 4.81, "in_the_perfect_film": "O at 1.83, 1.83, 1.86 and 1.87 Å; nearest metal Ga at 3.09 Å", "moved_from_there_Å": 0.1, "spin_in_s,_p_and_d": {"r²SCAN": "0.003 0.002 0.001", "LAK": "0.003 0.002 0.001", "HSE06": "0.003 0.002 0.001"}, "isotropic_coupling_MHz": {"r²SCAN": 61.3, "LAK": 54.2, "HSE06": 54.5}, "principal_values_MHz": {"r²SCAN": [59.4, 59.9, 64.7], "LAK": [52.2, 52.6, 57.7], "HSE06": [52.5, 53.0, 58.0]}}, {"nucleus": "⁶⁷Zn of atom 60", "neighbours": "O at 2.01, 2.04, 2.05, 2.06 and 2.12 Å; nearest metal Ga at 2.93 Å", "from_the_defect_Å": 5.01, "in_the_perfect_film": "O at 2.02, 2.03, 2.04, 2.07 and 2.16 Å; nearest metal Ga at 2.92 Å", "moved_from_there_Å": 0.07, "spin_in_s,_p_and_d": {"r²SCAN": "0.003 0.002 0.001", "LAK": "0.002 0.002 0.001", "HSE06": "0.002 0.002 0.001"}, "isotropic_coupling_MHz": {"r²SCAN": 11.6, "LAK": 10.5, "HSE06": 10.1}, "principal_values_MHz": {"r²SCAN": [11.0, 11.2, 12.6], "LAK": [9.9, 10.1, 11.5], "HSE06": [9.6, 9.7, 10.9]}}], "ESR_pattern's_standard_deviation_mT": {"whole": {"r²SCAN": 104.1, "LAK": 105.7, "HSE06": 105.9}, "without_the_nucleus_that_adds_most": {"r²SCAN": 2.9, "LAK": 2.5, "HSE06": 2.5}}, "run_times": ["r²SCAN single point with spin, and hyperfine couplings, in VASP (173 atoms): 2,080 s on 16 vCPUs (AMD EPYC).", "LAK single point with spin, and hyperfine couplings, in VASP (173 atoms): 2,244 s on 16 vCPUs (Intel Xeon).", "HSE06 single point with spin, and hyperfine couplings, in VASP (173 atoms): 4,576 s on 32 vCPUs (Intel Xeon)."]}